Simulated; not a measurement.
{"material": "Fm-3m PaAs(100) on P-6m2 WC(10-10)", "family": "joints between two conductors", "design": {"substrate": "WC", "film": "PaAs", "fit": 1}, "method": "One abrupt interface between two stoichiometric slabs in vacuum, at 0 K, with the film strained to the substrate. Indices are on the axes of each space group's standard setting. Each crystal was relaxed beforehand in r²SCAN+rVV10 in VASP. The learned potential PET-MAD ranked its faces and endings, and with D3 chose the arrangement, and but for magnetic metals and some other magnets set the film's thinning and inner displacements and each slab's far face, which DFT holds as they are. r²SCAN+rVV10 in our DFT code (PAW, 480 eV, dipole correction) relaxed up to 6 Å on each side of the interface, and the same atoms of each slab alone, for up to three pairs of endings. The values are those of the pair with the highest work of separation less the cost of its two cuts, which is the potential's less what the bare slabs gain in DFT.", "check_against_measurements": {"summary": "The works were compared with published values for 30 pairs. The 6 pairs of solid elements, whose values rest on estimated surface energies, were 0.27 J/m² off (root mean square), but the 24 of a metal on a carbide, nitride or boride, mostly measured as liquid drops and then raised by 28% (the median by which the solid metals' calculated surface energies exceed their liquids' measured surface tensions), were 1.3 J/m² too high on average, and their differences hardly beat predicting none (1.15 against 1.26 J/m²). The work functions of 41 faces, nearly all of elements, were 0.31 eV off, and 0.11 eV too low on average. Works between other compounds, and the distance, are unchecked. About a fifth of the library was added after this comparison: most of its magnets, ordered alloys and semimetals, every crystal of over 24 atoms, and those with Pr, Nd or a noble gas.", "properties": {"work of separation": {"bar": "missed, with an error in a change of 1.18 J/m², against a bar of 0.45 and 1.44 for predicting no change", "least_change_taken_as_resolved": "1.45 J/m²"}, "contact potential": {"bar": "missed, with an error in a change of 0.41 eV, against a bar of 0.30 and 0.82 for predicting no change", "least_change_taken_as_resolved": "0.45 eV"}}}, "warnings": ["Nothing tests how far the two crystals would react in time, or whether this interface could be grown. Other faces, endings or oxygen contents can give very different values."], "substrate": {"formula": "WC", "space_group": "P-6m2", "lattice_lengths_A": [2.905, 2.905, 2.833], "face": "(10-10)", "cells_in_the_ending": 1, "outer_planes_before_relaxing": "C, W at 0.8 Å, C at 2.5 Å", "on_the_relaxed_bare_face": "each element's outermost atom lies at a depth of 0.0 Å for C and 0.6 Å for W", "bare_work_function_eV": 5.49}, "film": {"formula": "PaAs", "space_group": "Fm-3m", "lattice_lengths_A": [5.767, 5.767, 5.767], "face": "(100)", "cells_in_the_ending": 1, "outer_planes_before_relaxing": "PaAs, PaAs at 2.9 Å", "on_the_relaxed_bare_face": "each element's outermost atom lies at a depth of 0.0 Å for As and 0.4 Å for Pa", "note": "The lattice lengths are the unstrained crystal's, and the bare levels the strained film's.", "bare_work_function_eV": 3.31}, "fit": "1 cell of PaAs(100) on 2 of WC(10-10), with [01-1] along [1-213], in 16.5 Å² and 28 atoms; the film is strained by +0.7% and −1.8% in the plane and +0.3% along its normal", "values": {"work_of_separation_J_per_m2": 3.29, "shortest_distance_across_A": 2.62, "contact_potential_eV": -2.18}, "standard_errors": {}, "definitions": {"work_of_separation_J_per_m2": "The energy to part the interface into two relaxed slabs, with the film still strained.", "shortest_distance_across_A": "The shortest distance between an atom of the substrate and one of the film.", "contact_potential_eV": "The film's work function less the substrate's, on the bare faces that join."}, "search": ["the learned potential PET-MAD, with D3's dispersion, relaxed 32 placings, and has a work of separation of 2.76 J/m² for this one", "WC ends, before relaxing and in one cell of its face, in C, W at 0.8 Å, C at 2.5 Å", "PaAs ends, before relaxing and in one cell of its face, in PaAs, PaAs at 2.9 Å"], "other_endings": [], "bonding": "shortest distance across 2.62 Å (Pa–C, the film's atom first); contacts within 1.17 times their covalent radii and 0.7 Å of both atoms' shortest: Pa–C 24.3 per nm² at 2.62–2.85 Å, Pa–W 6.1 per nm² at 2.76 Å", "structure": {"cell_A": [[2.833, 2.905, 0.0], [-2.833, 2.905, 0.0], [0.0, 0.0, 35.84]], "symbols": "W C W C W C W C W C W C W C W C W C W C Pa As Pa As Pa As Pa As", "substrate_atoms": 20, "positions_from_the_learned_potential_A": [[2.83, 2.9, 6.9], [1.41, 1.45, 7.63], [-0.0, 1.45, 9.33], [-1.42, 2.9, 10.19], [-0.0, 0.0, 11.86], [1.42, 1.45, 12.7], [0.0, 1.45, 14.38], [-1.41, 2.9, 15.21], [0.01, 0.03, 16.88], [1.42, 1.46, 17.7], [-0.0, 2.9, 6.9], [1.41, 4.36, 7.63], [-0.0, 4.36, 9.33], [1.41, 2.9, 10.19], [0.0, 2.9, 11.86], [-1.42, 1.45, 12.7], [0.0, 4.35, 14.38], [1.41, 2.91, 15.22], [0.0, 2.92, 16.95], [1.37, 4.33, 17.69], [-0.49, 2.32, 28.56], [-0.49, 5.22, 28.94], [-0.48, 5.25, 25.93], [-0.49, 2.34, 25.81], [-0.47, 2.32, 23.03], [-0.47, 5.22, 22.86], [-0.51, 5.18, 19.73], [-0.48, 2.33, 20.27]], "relaxed_positions_A": [[2.83, 2.9, 6.9], [1.41, 1.45, 7.63], [-0.0, 1.45, 9.33], [-1.42, 2.9, 10.19], [0.0, 0.0, 11.86], [1.42, 1.45, 12.7], [-0.0, 1.46, 14.38], [-1.4, 2.91, 15.22], [0.0, 0.02, 16.83], [1.42, 1.45, 17.75], [-0.0, 2.9, 6.9], [1.41, 4.36, 7.63], [-0.0, 4.36, 9.33], [1.41, 2.9, 10.19], [0.0, 2.9, 11.86], [-1.42, 1.45, 12.7], [-0.0, 4.35, 14.38], [1.4, 2.91, 15.22], [-0.0, 2.91, 16.96], [1.4, 4.35, 17.75], [-0.05, 2.69, 28.61], [-0.06, 5.59, 28.99], [-0.04, 5.62, 25.98], [-0.05, 2.71, 25.87], [-0.04, 2.73, 23.06], [-0.04, 5.63, 22.94], [-0.03, 5.63, 19.58], [-0.03, 2.75, 20.3]], "largest_force_eV_per_A": 0.069}, "run_times": ["structure search with the learned potential PET-MAD and D3 (28 atoms): 63 s on 16 vCPUs (AMD EPYC).", "r²SCAN+rVV10 relaxation of a slab in our DFT code, 2 runs (8 to 28 atoms): 49 to 350 s each on 16 vCPUs (AMD EPYC).", "r²SCAN+rVV10 single point of a slab in our DFT code, 2 runs (8 to 28 atoms): 92 to 173 s each on 16 vCPUs (AMD EPYC, Intel Xeon).", "r²SCAN+rVV10 relaxation of a slab in our DFT code (20 atoms): 40 s on 16 vCPUs (AMD EPYC).", "r²SCAN+rVV10 single point of a slab in our DFT code (20 atoms): 26 s on 16 vCPUs (Intel Xeon)."]}